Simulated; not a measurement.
{"step": "Al(CH3)F2* → AlF2* + CH3*", "face": "Mo(321)", "about": "Part of a network of reactions for the thermal atomic layer deposition of Mo on itself. The slab was cut from the crystal at rev-vdW-DF2's lattice (a = 3.149 Å), and is 8.2 Å thick, with its lowest 45% of atoms held. It has narrow (110) terraces, between close-packed steps. In rev-vdW-DF2's tests of this slab with Cl, CO and an adatom, a finer k-mesh than the energies' moved an energy of adsorption by up to 0.02 eV (0.9%), a wider cell (where the site was the same) by 0.010 eV (0.5%), and more held layers by 0.007 eV (0.4%), where the percentages are of those energies' mean size.", "method": "Plane-wave PAW DFT in our DFT code. rev-vdW-DF2 made the structures and vibrations, from starts that learned potentials proposed, and r²SCAN+rVV10, optB88-vdW and RPBE are single points on those structures. optB88-vdW is close kin to rev-vdW-DF2, so their agreement shows little, and RPBE has no dispersion, so it binds large fragments too weakly. A star marks what is adsorbed. Each fragment is alone in its cell on a clean face, where a film that grows is crowded and rough. Energies are electronic, with no zero-point energy unless they say so. The slab is Mo66, with its lowest 30 atoms held, in a cell of 1.11 nm² by 25 Å, with a dipole correction. Its k-mesh is 2×2 shifted for structures and 3×3 for energies, which are extrapolated from a Gaussian smearing of 0.2 eV. Each energy had a search for lower electronic states. rev-vdW-DF2's also tested for a magnet, and the other methods have spin only where it found one. Wavenumbers are with the slab held still, so by the reduced mass the stretch of a bond to one of its atoms is too low, by up to about half where that atom is much the lighter. Reactants and products are each at their lowest found, and apart, from runs that aren't among those timed here. Free molecules and solids were relaxed in rev-vdW-DF2 too, in cells and meshes of their own, and each method has one cutoff for them and the slab. Atoms count as bonded within 1.22 times the sum of their covalent radii plus 0.1 Å, and hollows of different stacking aren't told apart.", "search": "The learned potential PET-MAD began 18 scans and 40 guesses with the bonds half made, and refined the lowest, which it also tried at 24 other places. Another learned potential climbed from 32 copies of the lowest tops. DFT tried 4 of the lowest paths, and a lower one may exist. Moves between sites and conformers are taken to be faster than the step. One calculator jumped between all these structures, which is the likely cause of any warning on its trajectory's energy.", "known_errors": ["Against 15 barriers of small molecules on Ru, Rh, Ir and NiAl, derived from measurements (three are those of functionals that match molecular beams, one of them RPBE), the mean absolute error was 0.41 eV (46% of the mean size) in rev-vdW-DF2, 0.50 (55%) in r²SCAN+rVV10, 0.35 (39%) in optB88-vdW and 0.16 (18%) in RPBE. On average rev-vdW-DF2 put the 7 from the gas 0.56 eV (77%) too low, the 5 splittings on the surface 0.29 eV (31%) too low and the 3 recombinations 0.28 eV (22%) too high. In rev-vdW-DF2, 29 differences between them of over 0.2 eV (0.87 on average) were 58% off, and 86% had the right sign. So rev-vdW-DF2 missed our pass mark (0.2 eV and 25%, with differences under 50% off and 85% right in sign). RPBE met it. Trends between faces are barely tested. No measured case had a halogen, a precursor or a large ligand, or was on Mo or a silicide.", "In all 26 whole reactions that were checked against tabulated enthalpies (of metal halides, carbonyls and RuO₄), all four methods put the way from the gaseous precursor to the film too far uphill, by a mean 1.6 to 1.9 eV a molecule (47% to 57% of the mean size). Their spread doesn't show this error, and how it's shared among the steps is unknown.", "A random 162 steps were searched again on PET-MAD alone, about three times as hard and from another seed. In rev-vdW-DF2 its top was over 0.1 eV lower (about 14% of a typical barrier) in 24, and that much higher in 11. Only 10 of the lower ones were converged saddles that lead to the products, and those were at most 0.5 eV lower.", "As a test of the program alone, VASP made r²SCAN+rVV10 single points on the same structures for 1099 steps of smaller fragments without spin. Its barriers differed from our DFT code's by a mean 0.004 eV (0.6% of their mean size), and by at most 0.03."], "outcome": "The top is a saddle that was converged on DFT's forces, with a negative curvature along its mode. DFT relaxations from its two sides gave the structures before and after it. Those could stop at 0.05 eV/Å, so either may be a shelf and no true minimum.", "top_above_the_reactants_eV": {"rev-vdW-DF2": 0.09, "r²SCAN+rVV10": 0.11, "optB88-vdW": 0.14, "RPBE": 0.12, "range": "0.05 eV, 43% of their mean size (0.05 eV without RPBE)"}, "top_above_the_free_molecule_eV": {"rev-vdW-DF2": -2.31, "r²SCAN+rVV10": -2.73, "optB88-vdW": -2.27, "RPBE": -1.45, "range": "1.28 eV, 58% of their mean size (0.46 eV without RPBE)", "signs": "agree"}, "reaction_energy_eV": {"rev-vdW-DF2": -0.52, "r²SCAN+rVV10": -0.54, "optB88-vdW": -0.44, "RPBE": -0.54, "range": "0.10 eV, 20% of their mean size (0.10 eV without RPBE)", "signs": "agree"}, "rates": {"about": "By transition-state theory, at kT/h over the highest in free energy of the top and the two sides, with no tunnelling, diffusion or count of equivalent paths. Where two fragments meet, a constant is per site, and is to be multiplied by both coverages. The adsorbate's atoms vibrate harmonically on a rigid slab, with imaginary modes and those under 50 cm⁻¹ raised to that, which understates the entropy of what is loosely bound.", "°C": [200, 300, 400], "forward": {"rev-vdW-DF2_zero_point_change_to_the_top_eV": -0.04, "rev-vdW-DF2_prefactor_over_the_top_at_300_°C_per_s": "4.2e+12", "log10_rate_constant_per_s": {"rev-vdW-DF2": [12.1, 12.2, 12.3], "r²SCAN+rVV10": [11.9, 12.0, 12.1], "optB88-vdW": [11.5, 11.8, 11.9], "RPBE": [11.7, 11.9, 12.0], "range": [0.6, 0.4, 0.4], "range_without_RPBE": [0.6, 0.4, 0.4]}}, "backward": {"rev-vdW-DF2_zero_point_change_to_the_top_eV": 0.0, "rev-vdW-DF2_prefactor_over_the_top_at_300_°C_per_s": "2.1e+12", "log10_rate_constant_per_s": {"rev-vdW-DF2": [5.8, 6.9, 7.7], "r²SCAN+rVV10": [5.4, 6.6, 7.4], "optB88-vdW": [6.1, 7.2, 8.0], "RPBE": [5.3, 6.5, 7.4], "range": [0.8, 0.7, 0.6], "range_without_RPBE": [0.7, 0.6, 0.6]}}, "from_the_gas": {"about": "Of an ideal gas that is trapped at every collision, and then either leaves or takes this step, on 15 sites a nm².", "collisions_per_site_and_s_at_10_Pa": [9000.0, 8200.0, 7600.0], "log10_chance_per_collision": {"rev-vdW-DF2": [0.0, 0.0, 0.0], "r²SCAN+rVV10": [0.0, 0.0, 0.0], "optB88-vdW": [0.0, 0.0, 0.0], "RPBE": [0.0, 0.0, 0.0], "range": [0.0, 0.0, 0.0], "range_without_RPBE": [0.0, 0.0, 0.0]}}}, "in_rev-vdW-DF2": {"apart": {"Al(CH3)F2*": "Al to 4 Mo; F to 1 Mo (×2)", "AlF2*": "Al to 6 Mo; F to 1 Mo", "CH3*": "C to 2 Mo"}, "along_the_path": {"before": {"eV_against_the_top_on_the_structures_mesh": -0.04, "parting_Al1–C2_Å": 2.17, "bonded": "Al to 4 Mo; C to 1 Mo; F to 1 Mo"}, "top": {"eV_against_the_top_on_the_structures_mesh": 0.0, "parting_Al1–C2_Å": 2.35, "bonded": "Al to 4 Mo; C to 1 Mo; F to 1 Mo"}, "after": {"eV_against_the_top_on_the_structures_mesh": -0.66, "parting_Al1–C2_Å": 3.95, "bonded": "Al to 6 Mo; C to 2 Mo; F to 1 Mo"}}, "at_the_top": {"bonds_to_the_slab_Å": {"Al1–Mo(s)": [2.69, 2.71, 3.05, 3.11], "C2–Mo(s)": [2.28], "F6–Mo(s)": [2.21]}, "own_bonds_Å": {"Al1–C2": 2.35, "C2–H3": 1.11, "C2–H4": 1.11, "C2–H5": 1.11, "Al1–F6": 1.8, "Al1–F7": 1.69}, "bader_charge_e": -0.45, "bader_charges_e": {"Al1": 1.86, "C2": -0.6, "H3": 0.02, "H4": 0.04, "H5": -0.03, "F6": -0.85, "F7": -0.89}, "work_function_eV": {"clean": 4.45, "with_it": 4.67}, "d_band_centre_of_the_bonded_atoms_when_clean_eV": -0.18, "largest_move_of_a_slab_atom_Å": 0.15, "wavenumbers_cm-1": "126i 63 85 103 127 150 189 220 246 322 374 508 544 584 755 1203 1340 1385 2790 2881 2911", "structure_Å": "Al1 0.00 0.00 1.25; C2 -2.20 -0.02 2.08; H3 -2.82 -0.87 2.45; H4 -1.47 0.12 2.91; H5 -2.80 0.91 2.15; F6 0.33 -1.64 1.92; F7 0.63 1.13 2.33; Mo(s) -0.17 -0.15 -1.43; Mo(s) 0.79 2.27 -0.72; Mo(s) -0.09 -2.83 0.10; Mo(s) -2.22 -0.95 0.01"}}, "notes": ["No barrier was sought between the gas and its adsorbed state."], "run_times": ["a search for a fragment's poses with the learned potential PET-MAD (73 atoms): 346 s on 16 vCPUs (AMD EPYC).", "a search for a step's saddles with the learned potential PET-MAD (73 atoms): 528 s on 16 vCPUs (AMD EPYC).", "rev-vdW-DF2 search for a saddle and its ends in our DFT code, with the learned potential PET-MAD choosing the steps, 2 runs (73 atoms): 499 to 946 s each on 16 vCPUs (AMD EPYC, Intel Xeon).", "rev-vdW-DF2 relaxation of a slab in our DFT code (66 atoms): 29 s on 16 vCPUs (AMD EPYC).", "rev-vdW-DF2 single point on a slab in our DFT code, with a search for lower electronic states, 3 runs (66 to 73 atoms): 16 to 692 s each on 16 vCPUs (AMD EPYC, Intel Xeon).", "r²SCAN+rVV10 single point on a slab in our DFT code, with a search for lower electronic states, 2 runs (66 to 73 atoms): 117 to 195 s each on 16 vCPUs (AMD EPYC).", "optB88-vdW single point on a slab in our DFT code, with a search for lower electronic states, 2 runs (66 to 73 atoms): 36 to 54 s each on 16 vCPUs (AMD EPYC).", "RPBE single point on a slab in our DFT code, with a search for lower electronic states, 2 runs (66 to 73 atoms): 34 to 122 s each on 16 vCPUs (AMD EPYC, Intel Xeon).", "searches for saddles and their ends with a learned potential, and not DFT (73 atoms): 32 s on one shared H100.", "rev-vdW-DF2 force constants of an adsorbate by finite differences in our DFT code, 2 runs (73 atoms): 274 to 1,166 s each on 16 vCPUs (AMD EPYC, Intel Xeon)."]}